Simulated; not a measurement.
{"formula": "NiPd4Pt", "space_group": "P2/m", "property": "relaxed structure and formation energy", "method": {"name": "r²SCAN", "program": "dft", "known_error": "On magnetic metals in our tests, it missed measured formation enthalpies by 0.08 eV per atom and volumes by 2% on average. Its competing phases and elements may have used any of our builds. Put on one zero, their energies agreed within 0.13 meV per atom in nine of ten, but about one magnetic run in fifty ended in another state."}, "notes": ["A learned potential took the relaxation's first steps, and DFT finished it. No distortion of lower symmetry was looked for, except any that an order of spins or orbitals brings, so the crystal may be unstable against one.", "The values with spin–orbit coupling rest on a further run, with no atom moved and the spins started along c. All the others leave it out.", "The hull is built from a list of measured and predicted phases of these elements, in the same method. Most of those were relaxed by a learned potential and then loosely by DFT, which in a few left the potential's cell as it was.", "In our tests the cohesive energies of 22 transition metals missed by 0.4 eV per atom on average, and a compound carries its elements' errors in proportion.", "The states at the Fermi level are averaged over about 0.1 eV.", "A label such as Pd1 counts that element's sites, in the structure's order.", "The formation energy is relative to ferromagnetic fcc Ni, fcc Pd (ferromagnetic in r²SCAN, unlike the real metal; the moments lower that metal by about 10 meV per Pd atom) and fcc Pt.", "Our list of phases has no other structure of this formula, so none was compared.", "r²SCAN can give a metal moments that are too large, or that the real one lacks, and can choose the wrong order."], "values": {"formation_energy_eV_per_atom": -0.023, "energy_above_hull_meV_per_atom": 26, "cohesive_energy_eV_per_atom": 4.48, "band_gap_eV": 0.0, "states_at_fermi_level_per_eV_per_atom": 1.09, "unenhanced_sommerfeld_coefficient_mJ_per_K2_per_mol_of_atoms": 2.57, "density_g_per_cm3": 13.0, "volume_Å3_per_atom": 14.47, "magnetic_order": "ferromagnetic", "kind_of_order_is_decided_in_this_method": true, "net_moment_μB_per_formula_unit": 2.74, "formation_energy_with_spin_orbit_eV_per_atom": -0.023, "band_gap_with_spin_orbit_eV": 0.0, "states_at_fermi_level_with_spin_orbit_per_eV_per_atom": 1.1, "dimensions_of_bonding": 3, "is_polar": false, "nearest_neighbours_Å": {"Ni–Pd": 2.66, "Pd–Pt": 2.7}, "neighbours": {"Ni": "6 Pd (4 at 2.66 and 2 at 2.72 Å), 4 Pt at 2.74 Å and 2 Ni at 2.75 Å [cuboctahedron]", "Pd1": "2 Pt at 2.71 Å, 9 Pd at 2.71 to 2.80 Å and 1 Ni at 2.72 Å [cuboctahedron]", "Pd2": "2 Ni at 2.66 Å, 1 Pt at 2.70 Å and 9 Pd at 2.71 to 2.81 Å [cuboctahedron]", "Pt": "6 Pd (2 at 2.70 and 4 at 2.71 Å), 4 Ni at 2.74 Å and 2 Pt at 2.75 Å [cuboctahedron]"}, "lowest_mixture_of_other_formulas": [{"formula": "NiPd2Pt", "space_group": "P4mm", "share_of_atoms": 0.667, "formation_energy_eV_per_atom": -0.073, "structure_is_by_analogy": true}, {"formula": "Pd", "share_of_atoms": 0.333}], "energy_above_that_mixture_meV_per_atom": 26}, "structure": {"cell": {"a": 4.739, "b": 2.751, "c": 6.659, "beta": 90.49}, "sites": [["Ni", "1a", 0, 0, 0], ["Pd", "2m", 0.3318, 0, 0.6692], ["Pd", "2n", 0.1611, 0.5, 0.3235], ["Pt", "1e", 0.5, 0.5, 0]], "relaxed_in": "r²SCAN", "before_relaxation": {"source": "a calculated one from the Alexandria database", "space_group": "P2/m", "cell": {"a": 4.772, "b": 2.77, "c": 6.741, "beta": 90.13}, "sites": [["Ni", "1a", 0, 0, 0], ["Pd", "2m", 0.331, 0, 0.6691], ["Pd", "2n", 0.1628, 0.5, 0.3251], ["Pt", "1e", 0.5, 0.5, 0]]}}, "run_times": {"relaxation_and_ground_state": ["The learned potential PET-OMat, first guess at the structure, which DFT may not use (6 atoms): 13 s on 4 vCPUs (AMD EPYC).", "r²SCAN single point, 8 runs (6 atoms): from 13 s (96 k-points, spin-polarised) to 43 s (384 k-points, spin-polarised, light settings) on 4 vCPUs, summing to 3.5 min.", "r²SCAN single point, 13 runs (spin-polarised): from 10 s (12 atoms, 192 k-points, light settings) to 90 s (24 atoms, 252 k-points) on 16 vCPUs, summing to 5.6 min.", "r²SCAN relaxation, 5 runs (spin-polarised): from 22 s (6 atoms, 420 k-points, 5 steps) to 69 s (6 atoms, 972 k-points, 4 steps) on 16 vCPUs, summing to 3.2 min.", "r²SCAN single point with band energies (6 atoms, 1,008 k-points, bands at 628 k-points, spin-polarised): 34 s on 16 vCPUs (AMD EPYC).", "r²SCAN single point with density of states (6 atoms, 216 k-points, 1,728-point k-mesh for the density of states, spin-polarised): 16 s on 16 vCPUs (AMD EPYC).", "r²SCAN+SOC single point with density of states (6 atoms, 216 k-points, 1,728-point k-mesh for the density of states): 93 s on 16 vCPUs (Intel Xeon).", "Together these used 3.2 vCPU-hours."]}}